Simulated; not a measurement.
{"formula": "ScZnGaSn", "space_group": "Pmmm", "property": "orbital make-up of the electronic states", "method": {"name": "r²SCAN, with Löwdin's projections of the states", "program": "our DFT code", "known_error": "In our tests on 61 crystals, our DFT code and VASP agreed within 0.05 eV on a centre and 1 point on a share nine times in ten, but another choice of orbitals often changes a share by 10 to 60% of itself, and typically moves a centre by 0.1 eV, or by 0.3 for an early metal's d and 0.7 for a metal's p."}, "notes": ["Our DFT code projects the states on free atoms' orbitals, made orthogonal by Löwdin's method, and our own script averages over energy, so counts and shares are approximate.", "A shell's centre is the mean energy of the middle 80% of its filled states, over all its element's atoms, and its marks are the means around their 10% and 90% points. Its count includes its share of the bonds, so a formally empty shell has one too.", "In our tests against measurement (in arXiv:1505.05245 and arXiv:2007.11150), r²SCAN put the d states of Zn and Cd 1.6 to 3.2 eV too high.", "Energies are from the Fermi level, and states are counted down to −17 eV. A shell may have gaps between its marks, so its centre is a mean and needn't be a level. Weight in a distant band can pull a mark far out, and the centre too.", "Densities of states are of both spins, and are converged to about 5%, except beside narrow peaks and in dips. Those at the Fermi level are averaged over about 0.1 eV, so beside a steep edge they take in its tail.", "The rest of the states lies in shells that aren't named, such as most elements' outer s, or in no orbital, as between the atoms. Most metals' empty p shells aren't projected on, so their neighbours' counts and shares take in part of that weight.", "The d shell of Sc is wide enough to take in part of the neighbours' states, so its weight in the filled states and at the Fermi level can be too high.", "These states are calculated without spin–orbit coupling, which would split Sn 5p.", "The remaining notes are on the crystal's structure and ground state.", "r²SCAN puts grey tin, the reference for Sn, about 0.1 eV per atom too far below white tin, the metal (against the real difference in Mehl et al., arXiv:2010.07168). So a metal's formation energy can be about 0.1 eV too high for each Sn atom, as our fit to measured intermetallics also finds, with a wide scatter. That changes its energy above the hull only where elemental Sn is a competing phase."], "structure": {"cell": {"a": 4.138, "b": 4.179, "c": 4.331}, "sites": [["Sc", "1a", 0, 0, 0], ["Zn", "1g", 0, 0.5, 0.5], ["Ga", "1f", 0.5, 0.5, 0], ["Sn", "1d", 0.5, 0, 0.5]], "relaxed_in": "r²SCAN", "starting_structure": "a calculated one from the Alexandria database"}, "values": {"filled_shells": {"Sc 3d": {"electrons_per_atom": 2.2, "centre_eV": -2.14, "lower_mark_eV": -6.1, "upper_mark_eV": -0.3}, "Zn 3d": {"electrons_per_atom": 10.0, "centre_eV": -7.75, "lower_mark_eV": -8.0, "upper_mark_eV": -7.5}, "Ga 4s": {"electrons_per_atom": 1.3, "centre_eV": -6.36, "lower_mark_eV": -9.9, "upper_mark_eV": -2.0}, "Ga 4p": {"electrons_per_atom": 2.4, "centre_eV": -3.56, "lower_mark_eV": -8.6, "upper_mark_eV": -0.9}, "Sn 5s": {"electrons_per_atom": 1.4, "centre_eV": -7.92, "lower_mark_eV": -10.4, "upper_mark_eV": -3.3}, "Sn 5p": {"electrons_per_atom": 3.0, "centre_eV": -3.67, "lower_mark_eV": -7.7, "upper_mark_eV": -1.1}}, "states_at_the_fermi_level_per_eV_per_atom": 0.42, "mean_states_per_eV_per_atom_in_ranges_from_the_fermi_level": {"−1.5 to 0 eV": 0.38, "−0.3 to 0 eV": 0.41, "0 to 0.3 eV": 0.38, "0 to 1.5 eV": 0.45}, "shares_at_the_fermi_level_percent": {"Sc 3d": 40, "Sn 5p": 18, "Ga 4p": 15, "Ga 4s": 7, "Sn 5s": 4, "Zn 3d": 1, "the rest": 16}, "states_at_the_fermi_level_per_eV_per_atom_of_its_element": {"Sc 3d": 0.67, "Zn 3d": 0.01, "Ga 4s": 0.12, "Ga 4p": 0.26, "Sn 5s": 0.059, "Sn 5p": 0.3}}, "ground_state": {"method": "r²SCAN", "program": "our DFT code", "energy_above_hull_meV_per_atom": 76, "magnetic_order": "none"}, "notes_on_the_results": {"notes": ["Within 1.5 eV of the Fermi level the density of states, per eV and atom and averaged over about 0.1 eV, is highest (0.58) at the upper end of that range. Within 1.5 eV of the Fermi level it is lowest (0.28) at −0.70 eV."]}, "run_times": {"this_property": ["Our DFT code, r²SCAN single point with density of states (4 atoms, 648 k-points, 3,840-point k-mesh for the density of states): 32 s on 4 vCPUs (AMD EPYC)."]}}